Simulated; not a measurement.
{"formula": "La2Ni3As", "space_group": "Fmmm", "property": "optical response and colour of a metal", "method": {"name": "r²SCAN", "program": "dft", "known_error": "In our tests on 21 metals, its reflectance near 633 nm missed the measured one by 4 percentage points in the median, but by 19 to 28 in copper, TiN and AuAl₂, and in an earlier test by 38 in VN."}, "notes": ["The spectrum is that of independent particles, without local fields or spin–orbit coupling. The free electrons' damping isn't calculated, but taken as 0.1 eV. The transitions between bands are smeared by 0.1 eV, and their lifetimes, which would smooth peaks and dips, are left out.", "A reflectance is a flat surface's at normal incidence, and the colour is that of its mirror reflection in daylight. They and ε are means over polarisations. The film is free-standing and has that mean ε, and the sunlight is AM1.5G. The sphere is far smaller than the wavelength, and a value for a range is a mean over photon energy.", "r²SCAN misplaces the f levels of La, so the transitions from or to them are unreliable.", "The lowest plasmon is taken as the first energy at which ε₁ rises through zero with an ε₂ under 2, or under 5 if that zero is sharp. The strongest peak of energy loss can lie far higher. Over 8 eV ε₁ often grazes zero, so the plasmon can be many eV wide, and another zero could have counted. Its energy hasn't been tested against measurement."], "values": {"unscreened_plasma_energy_of_free_electrons_eV": 2.25, "least_unscreened_plasma_energy_over_polarisations_eV": 2.01, "polarisation_of_plasmon_and_onset": "along b", "lowest_plasmon_eV": 13.04, "interband_onset_eV": null, "reflectance_percent": {"450 nm": 51, "550 nm": 55, "633 nm": 60, "650 nm": 60}, "permittivity_at_633_nm": {"ε1": -6.0, "ε2": 20}, "interband_ε2": {"0.5 eV": 71, "0.75 eV": 42, "1 eV": 42, "1.25 eV": 38, "1.5 eV": 27, "2 eV": 18, "3 eV": 11, "5 eV": 7.1}, "plasmonic_quality_−ε1/ε2_at_633_nm": 0.3, "colour_CIELAB": {"L*": 79, "a*": 1, "b*": 4, "C*": 5}, "sunlight_absorbed_by_an_opaque_piece_percent": 42, "daylight_through_a_10_nm_film_percent": 27, "width_of_hyperbolic_range_eV": 0.0, "absorption_of_a_small_sphere_in_water_um2_per_um3": {"400 to 700 nm": 19, "700 to 1350 nm": 4.4}, "mean_interband_ε2_from_800_to_2500_nm": 42}, "structure": {"cell": {"a": 8.198, "b": 8.239, "c": 14.211}, "sites": [["La", "8f", 0.25, 0.25, 0.25], ["La", "8g", 0.2398, 0, 0], ["Ni", "8i", 0, 0, 0.1659], ["Ni", "16m", 0, 0.2508, 0.4172], ["As", "8i", 0, 0, 0.3335]], "relaxed_in": "r²SCAN", "starting_structure": "a guess, made by putting other elements into a known structure and scaling its cell"}, "ground_state": {"method": "r²SCAN", "program": "dft", "energy_above_hull_meV_per_atom": 145, "magnetic_order": "none"}, "notes_on_the_results": {"notes": ["The free electrons' plasma energy is 2.25 eV (2.3 along a, 2.4 along b and 2.0 along c). The plasmon is given for light polarised along b, where the crystal conducts best. That polarisation's ε₁ first rises through zero at 0.21 eV, but with an ε₂ of 142 that is too damped to count as a plasmon. The lowest zero that is sharp, or has little loss, is the plasmon at 13.04 eV.", "For light polarised along b, the ε₂ of the transitions between bands is already over 1 at 0.3 eV, the lowest energy that is looked at, so no onset is given. A clear window, in which it stays under 1 just above the plasmon, is looked for only where the plasmon lies under 5 eV.", "At 633 nm, by axis, ε is 0.45 + 17i along a, −9.5 + 19i along b and −8.9 + 23i along c. Depending on the polarisation, it reflects 51% along a, 64% along b and 64% along c, a contrast of 13 points.", "The absorption of a small sphere of it in water has no strong, clear peak between 0.5 and 5 eV, but rises to 65 μm² per μm³ by 5 eV. The sphere's plasmon needs ε₁ near −3.5 and a small ε₂.", "From 0.54 eV to 2.97 eV, ε₁ is negative for one polarisation and positive for another, and that is the widest of several such stretches. But to count as hyperbolic it has to be larger in size than ε₂ in both, and no such range is 0.05 eV wide. Within that stretch it comes nearest at 1.41 eV, where ε is 6.7 + 24i along a, −8.0 + 32i along b and −9.6 + 34i along c."]}, "run_times": {"this_property": ["r²SCAN single point with independent-particle optics (12 atoms, 243 k-points, 239 bands, k·p interpolation between the k-points): 8.7 min on 4 vCPUs (Intel Xeon)."]}}